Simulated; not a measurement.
{"formula": "Ga2AsP", "space_group": "I-42d", "property": "point defect", "of": {"defect": "Si on Ga's site"}, "method": {"name": "HSE06 supercell at one k-point, with the atoms held where r²SCAN left them after a search in PBEsol, and corrected for its size", "program": "VASP 6.6.1, with our DFT code for the band gap and the permittivities, and pydefect 0.10.1 for the correction"}, "notes": ["Charges from +1 to −1 were calculated, in a supercell of 48 atoms whose images lie 10.4 Å apart. There, at one mean-value k-point, away from Γ, VASP relaxed ten defect structures with PBEsol, and then, with r²SCAN, the best at each charge that the defect held. A relaxation stops, often at its first step in the second functional, once it is predicted to gain under 4 meV more in the first or 8 meV in the second, and that gain is counted. One that runs out of steps may have up to 50 meV left. The size correction (after Kumagai and Oba) uses a static permittivity of 12.3 to 12.4 by axis.", "Only the nearest neighbours are listed, so longer bonds may be left out.", "The remaining notes are on the crystal's structure and ground state.", "The gap in r²SCAN is typically 20 to 30% too narrow, by our tests."], "caution": "Some of these results are doubtful; see the notes after them.", "structure": {"cell": {"a": 5.558, "c": 11.104}, "sites": [["Ga", "8d", 0.2621, 0.25, 0.125], ["As", "4a", 0, 0, 0], ["P", "4b", 0, 0, 0.5]], "relaxed_in": "r²SCAN", "starting_structure": "a calculated one from the Alexandria database"}, "values": {"host_band_gap_eV": 2.05, "stable_charges": [1, 0], "transition_levels": [{"charges": "+1/0", "above_valence_band_eV": null, "below_conduction_band_eV": null}]}, "ground_state": {"method": "r²SCAN", "program": "our DFT code", "energy_above_hull_meV_per_atom": 3, "magnetic_order": "none"}, "notes_on_the_results": {"notes": ["VASP then ran HSE06 on three of the defect's structures and on the perfect cell, with the atoms held. Those are the states that were stable in r²SCAN or might become so, and the hybrid hasn't tested any other charge. The valence-band top is the perfect cell's highest level, moved by r²SCAN's step from its k-point to the true top, and the gap of 2.1 eV is HSE06's by our DFT code.", "A carrier is widely spread in the hybrid. In so small a cell its exchange with itself and the size correction then make its level too deep, so that isn't settled.", "As the Fermi level rises through the gap, the defect's charge goes from +1 to 0. (+1/0) isn't settled, and came out 2.03 eV above the valence-band top and 0.02 eV below the conduction-band bottom. No negative state was found to be stable in the gap (though the crossing (0/−1) lies only 0.06 eV inside the conduction band).", "Counting from the valence-band top, the study from r²SCAN's energies, in the same gap, has (+1/−1) at 1.97 eV.", "At a charge of +1, it has 2 P at 2.29 Å and 2 As at 2.39 Å, where Ga had 2 P at 2.37 Å and 2 As at 2.45 Å. At a charge of 0, with one unpaired electron and 56% of the atoms' spin on one Si, one As and two Ga, it has 2 P at 2.26 to 2.28 Å and 2 As at 2.40 Å, where Ga had 2 P at 2.37 Å and 2 As at 2.45 Å.", "At a charge of 0 a carrier has a wide orbital, which in so small a cell gains up to 0.13 eV too much by exchange with itself, so it may be bound that much less.", "The remaining notes are on the crystal's structure and ground state.", "An estimate puts this formula's other structure higher. It rests on a stored DFT result in our DFT code's r²SCAN+rVV10, shifted by a fit to the scale of our DFT code's r²SCAN. Only the shift depends on a structure that a learned potential relaxed."], "on_the_method": {"known_error": "Twenty donors' levels were 0.13 eV from measured ones on average, but the eight deeper than 0.1 eV were 0.3 off and the worst 1.2."}}, "run_times": {"this_property": ["Our DFT code, r²SCAN single point (8 atoms, 75 k-points): 8 s on 4 vCPUs (Intel Xeon).", "Our DFT code, HSE06 single point with band energies (8 atoms, 75 k-points, bands at 3 k-points): 26 s on 16 vCPUs (AMD EPYC).", "Our DFT code, r²SCAN single point with band energies (8 atoms, 147 k-points, bands at 4 k-points): 10 s on 4 vCPUs (Intel Xeon).", "Our DFT code, r²SCAN DFPT Γ-point phonons, permittivity and Born charges with their ground state (8 atoms, 5×5×5 k-mesh, 8×8×8 k-mesh for the density and further k-points of its own for the field's response): 42 s on 16 vCPUs (AMD EPYC).", "pydefect, finite-size charge corrections, 11 runs: 2 to 3 s each on 4 vCPUs, summing to 24 s.", "Its runs, timed or not, include those on the perfect crystal, and the semilocal search for the defect's structures."]}}